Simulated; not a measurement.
{"title": "Selective deposition: Hf(NMe₂)₄ [tetrakis(dimethylamido)hafnium] on a layer of the inhibitor aniline on bare Pt(111)", "layer": {"each_molecule_binds_by": "aniline → aniline*", "molecules_in_the_full_cell": 3, "molecules_per_nm2": 1.8, "note": "The layer is taken as given here, whether or not it would form and last at a process's temperature."}, "notation": "A star marks what is bound to the surface, and an inhibitor's group is written as its formula in square brackets.", "series": [{"series": "Selective deposition: Hf(NMe₂)₄ [tetrakis(dimethylamido)hafnium] on a layer of aniline on each surface", "what_changes": "the surface"}, {"series": "Selective deposition: each precursor on a layer of aniline on bare Pt(111)", "what_changes": "the precursor"}, {"series": "Selective deposition: Hf(NMe₂)₄ [tetrakis(dimethylamido)hafnium] on a layer of each inhibitor on bare Pt(111)", "what_changes": "the inhibitor"}], "method": {"slab": "The slab was cut from the bulk crystal, with 4 atomic layers. The lowest 2 are held at the bulk's places. Its pattern was then repeated in a wider cell. Learned potentials proposed the layer's packing. For this record DFT relaxed all but the 50 held atoms of the slab's 142 (Pt₁₀₀C₁₈H₂₁N₃), in a periodic cell of 13.88 by 13.88 Å at 120° (1.67 nm²) that is 27.5 Å high. Those atoms and that height are the full layer's.", "dft": "Plane-wave PAW DFT, with a cutoff of 570 eV (around which the plane waves fade out), a 2×2 mesh of k-points shifted from Γ by 0.5 and 0.5 of a step, Gaussian smearing of 0.2 eV and a dipole correction. Each gas is one molecule in a box, at the same cutoff. Structures were converged on r²SCAN+rVV10's own forces, to 0.05 eV/Å, or at worst 0.1, unless a doubt says otherwise, by our optimiser, in which a learned potential only chooses the next point. Each energy is then a single point with a search for lower electronic states, magnetic ones included. The values in optB88-vdW and rev-vdW-DF2 are such single points on r²SCAN+rVV10's structures, and not those methods' own minima or saddles.", "search": "The structures were proposed by the potential PET-MAD (PET-MAD-S 1.6, learned from r²SCAN without spin), with D3(BJ) added. For binding, the whole precursor was dropped on the layer from up to 32 starts, and the lowest were briefly annealed with the layer. A reaction's own start counts as bound too, unless the potential's way in to it has a hump that would hinder it. A lower start behind such a hump is noted, or listed as a reaction if it binds by over 1.8 eV. Each search's energies count from the lowest, in DFT, of a few forms of the layer alone, among them any lower one that it had itself made. These reactions were searched, unless a note says otherwise: the sort that is fastest on the clean face and up to two others, at the roomiest places that the layer leaves, and the likeliest of a few sorts of attack on the inhibitor. For each, the precursor was lowered into the layer from up to 32 starts, held with its bonds half made, and annealed. The lowest structures were climbed to saddles, or scanned along those bonds. Where the top was low, the precursor was also drawn back out by stages, to look for a higher point on its way in. DFT then converged the best path's top and its products, but didn't follow the path between them. A saddle has a negative curvature in DFT along the reacting bonds, and may have soft unstable motions besides. Where none was reached, the top is a structure that springs held, without the springs' energy, which can lie above or below the true saddle. Where the way in has a top too, the values are for the one whose free energy at 500 K is estimated to be higher, and each rate takes whichever is higher by its own method and temperature. A second learned potential also annealed some of the best structures, and its structure is used where DFT found that clearly lower. A lower pose or path, or another reaction altogether, may exist.", "states": "All of these are r²SCAN+rVV10's, unless a key names another method. An atom's number is its place in the cell, and a bonded neighbour is any atom within about 1.3 times the sum of the covalent radii, which at a saddle can be a mere contact. Energies count from the surface before the step, with any arriving gas far away. The dipole is the whole cell's, and is positive where its positive end is on top. The room above a site is the mean distance to the inhibitors' nearest heavy atom from points 1.5, 3 and 4.5 Å above it, each counted up to 6 Å. Positions are those of the precursor and the atoms that hold it, with the vacuum along +z.", "rates": "Rates are by transition-state theory, from each named method's energies on r²SCAN+rVV10's structures, with a value for each temperature. The spread is the range of the methods' logarithms. rev-vdW-DF2 and optB88-vdW are close kin, so their agreement shows little. Gases are ideal, with their translation, rigid rotation, symmetry number and spin. Estimated vibrations come from a rule of ours, which turns a gas's rigid motions into soft vibrations and is fitted to calculated ones, so their prefactors are only typical ones. On 919 calculated states, most of them outside that fit, it misses the free energy's thermal part by 12% on average (about 13-fold in a rate at 280 °C), and by far more with bulky ligands, so it's shifted to match a like calculated state where there is one. For a bulky precursor that is bonded or reacting on an insulator's layer, that shift instead comes from fits of ours to how tightly its structure is held, made on about 4,000 calculated states. With each face left out in turn, they miss those states' thermal part by 5% on average (about threefold in a rate at 250 °C). They're less sure in the most crowded states, and at a top that is no saddle. On a conductor's layer the same fits are used, and are less sure, since they were made on insulators. They're corrected there by half of their mean miss on the clean face, for that precursor or else for others. Every site is taken to cover 0.2 nm², to match the calculated one, to ignore its neighbours and to trap each molecule that strikes it while it's empty. Desorption follows from that by detailed balance. “At once” marks a constant over kT/h, about 10¹³ s⁻¹, where this theory fails and no spread is given. A reaction's rate is how fast an unreacted site is converted for good, if that were its only reaction. A product can fall back until its by-product leaves, or until a further step uses it up, which is assumed to take a second. Only the time that a site spends unreacted is counted, so a rate can exceed that step's. An H atom that splits off an arriving molecule on a metal is assumed not to return. The rate includes the wait for a molecule, so it can't exceed the collisions, and methods that all reach that limit may still differ on the barrier. Tunnelling, other conformers and a weakly bound molecule's free gliding are left out, so the spread isn't the whole error. These are single steps on an ideal face, and not rates of growth."}, "known_errors": ["A second check judged r²SCAN+rVV10's mean errors by pass marks that we fixed beforehand. Its measurements are mostly of small molecules, and its desorptions mostly of weakly bound ones, near 200 K. The 55 free-energy barriers to desorption from metals were 22% off, mostly too high, which passes, but is no better than guessing one value for all (rev-vdW-DF2 was 30% off, mostly too low, and misses). Without Au and Ag r²SCAN+rVV10's error is 32%, which would miss. The 31 on bare oxides and graphite were 18% off, which passes (rev-vdW-DF2 was 29% off, and misses). The 20 prefactors of desorption were 1.5 decades off, mostly too high, which only just passes, but is no better than guessing one value for all. The 16 free-energy barriers to a first reaction on metals were 26% off, mostly too low, which misses (rev-vdW-DF2 was 26% off, mostly too low, and misses). The 14 free-energy barriers to a layer's decomposition on metals were 51% off, mostly too high, which misses, and is no better than guessing one value for all (rev-vdW-DF2 was 50% off, and misses). The worst was four times too high, in a perfect layer that left its fragments no free site, and 3 more layers gave no value. The 10 chances that a precursor reacts at a collision were 4.2 decades off, too high in 8, which misses, and is no better than guessing one value for all (rev-vdW-DF2 was 4.0 decades off, too high in 8, and misses). About half of those references are our estimates from the dose that saturates a face, whereas the calculation is for its best site. The 12 chances that H₂ or CH₄ reacts at a collision with a metal were 1.6 decades off, too high in 12, which passes (rev-vdW-DF2 was 1.0 decades off, too high in 10, and passes). The 43 full layers' densities were 27% off, which misses. On metals the outcome was right for 42 of 43 molecules that react on heating, and 18 of 27 that leave whole, which misses. Another 5 of its slowest cases hadn't ended. No rate was checked for a precursor of Mo, Ru or Hf, on a native oxide, or for any precursor on a layer.", "The layer is one packing in a small periodic cell, on an ideal slab, and a missing molecule repeats in every cell. A real layer has a range of gaps, and boundaries and dirt, and can spread aside to make room. A co-reactant can also change it, as by hydrolysing a silane's remaining ligands. So these numbers don't say whether a real film grows. No barrier in a layer has been checked against a measurement.", "Forty cases on layers were searched again, from another seed and with twice the effort. In r²SCAN+rVV10, 76 bound states moved by 0.06 eV on average (5% of the binding), and three were lower by 0.2 to 0.9 eV. 126 reactions' tops moved by 0.15 eV (13% of their mean distance from the gas's level): 12 were lower by 0.2 to 1.3 eV, and 14 higher by 0.2 to 1.0. Both searches share their potentials and their rules for sites, and can miss the same path.", "Outside the rates, energies are electronic ones, extrapolated to no smearing, with no zero-point, thermal or entropy terms and no spin–orbit coupling. They hold for this slab and coverage, and the slab's size wasn't varied for this case.", "These are calculated steps on ideal slabs, and no forecast of whether or where a film grows, even where the methods agree. A rule that we built on such steps called 22 of 50 published cases of selective deposition rightly (44%), where always saying “no selectivity” gets 25."], "on_the_full_layer": {"the_layer_alone": {"room_above_the_roomiest_site_Å": 3.3, "work_function_eV": 3.66, "dipole_e_Å": 2.0}, "binding": {"value": {"quantity": "adsorption energy of the whole precursor, which is negative where it binds", "eV": {"r²SCAN+rVV10": -1.26, "optB88-vdW": -1.3, "rev-vdW-DF2": -1.0}, "agreement": "The slab's 3 methods with dispersion agree on the sign, and span 0.30 eV, or 24% of r²SCAN+rVV10's value."}, "held_by": "bonding of its Hf to an inhibitor's N", "shortest_distances_Å": {"its Hf to an inhibitor's N": 2.5}, "height_of_its_Hf_above_the_undisturbed_layer's_highest_heavy_atom_Å": 2.4, "bader_charge_of_the_bound_molecule_e": 0.01}, "reactions": [{"sort": "scission of one of its C–H bonds", "equation": "Hf(NMe₂)₄ → C₈H₂₃HfN₄* + H*, by C–H scission", "outcome": "DFT converged a saddle, which in the learned potential leads from the whole precursor to the products. On the way in between the inhibitors, the potential found no hump that lay above both its own top of the reaction and a level 1.1 eV under the gas.", "values": [{"quantity": "energy of the saddle, from the layer and the gas apart", "eV": {"r²SCAN+rVV10": -0.27, "optB88-vdW": -0.26, "rev-vdW-DF2": -0.02}, "agreement": "The slab's 3 methods with dispersion agree on the sign, and span 0.25 eV, or 93% of r²SCAN+rVV10's value."}, {"quantity": "barrier, from the bound precursor to the saddle", "eV": {"r²SCAN+rVV10": 0.99, "optB88-vdW": 1.04, "rev-vdW-DF2": 0.98}, "agreement": "The slab's 3 methods with dispersion span 0.06 eV, or 6% of r²SCAN+rVV10's value."}, {"quantity": "that top less the same reaction's on the clean face, each from its own reactants apart, in its own cell and at its own best site, which needn't be the same one", "eV": {"r²SCAN+rVV10": 3.25, "optB88-vdW": 2.66, "rev-vdW-DF2": 2.74}, "agreement": "The slab's 3 methods with dispersion agree on the sign, and span 0.59 eV, or 18% of r²SCAN+rVV10's value."}, {"quantity": "reaction energy with all the products on the surface, from the layer and the gas apart", "eV": {"r²SCAN+rVV10": -1.02, "optB88-vdW": -0.84, "rev-vdW-DF2": -0.6}, "agreement": "The slab's 3 methods with dispersion agree on the sign, and span 0.42 eV, or 41% of r²SCAN+rVV10's value."}], "states": [{"state": "the reaction's top", "energy_eV": -0.27, "lengths_Å": {"C144–H147": 1.64, "H147–Pt93": 1.67, "C144–Pt97": 3.66}, "height_of_its_Hf_above_the_undisturbed_layer's_highest_heavy_atom_Å": 2.0, "bonded_neighbours_Å": {"Pt93": "H147 1.67, 9 Pt at 2.69 to 2.94", "Pt97": "9 Pt at 2.69 to 2.83", "C144": "H148 1.09, H149 1.09, N145 1.33", "H147": "Pt93 1.67"}, "bader_charges_e": {"Pt93": -0.04, "Pt97": -0.13, "C144": 0.55, "H147": -0.03}, "work_function_eV": 3.39, "dipole_e_Å": 2.26}, {"state": "the products on the surface", "energy_eV": -1.02, "lengths_Å": {"C144–H147": 2.77, "H147–Pt93": 1.55, "C144–Pt97": 2.22}, "height_of_its_Hf_above_the_undisturbed_layer's_highest_heavy_atom_Å": 2.0, "bonded_neighbours_Å": {"Pt93": "H147 1.55, 9 Pt at 2.68 to 2.90", "Pt97": "C144 2.22, Pt93 2.73, Pt96 2.73, Pt94 2.74, Pt79 2.74, Pt77 2.78, Pt99 2.89, Pt68 3.07", "C144": "H148 1.09, H149 1.10, N145 1.38, Pt97 2.22", "H147": "Pt93 1.55"}, "bader_charges_e": {"Pt93": 0.0, "Pt97": 0.02, "C144": 0.42, "H147": -0.05}, "work_function_eV": 3.68, "dipole_e_Å": 1.99}]}, {"sort": "scission of its Hf–NMe₂ bond", "equation": "Hf(NMe₂)₄ → Hf(NMe₂)₃* + NMe₂*, where the product has changes beyond this equation (1 N–H bond formed with the surface's H)"}, {"sort": "an attack at the inhibitor's own N–H", "equation": "[C₆H₆N]H* + Hf(NMe₂)₄ → [C₆H₆N]Hf(NMe₂)₃* + HNMe₂", "outcome": "DFT converged a saddle, which in the learned potential leads from the whole precursor to the products. On the way in between the inhibitors, the potential found no hump that lay above both its own top of the reaction and a level 1.1 eV under the gas.", "values": [{"quantity": "energy of the saddle, from the layer and the gas apart", "eV": {"r²SCAN+rVV10": -0.57, "optB88-vdW": -0.62, "rev-vdW-DF2": -0.34}, "agreement": "The slab's 3 methods with dispersion agree on the sign, and span 0.28 eV, or 49% of r²SCAN+rVV10's value."}, {"quantity": "barrier, from the bound precursor to the saddle", "eV": {"r²SCAN+rVV10": 0.69, "optB88-vdW": 0.68, "rev-vdW-DF2": 0.66}, "agreement": "The slab's 3 methods with dispersion span 0.03 eV, or 4% of r²SCAN+rVV10's value."}, {"quantity": "reaction energy with all the products on the surface, from the layer and the gas apart", "eV": {"r²SCAN+rVV10": -1.57, "optB88-vdW": -1.55, "rev-vdW-DF2": -1.22}, "agreement": "The slab's 3 methods with dispersion agree on the sign, and span 0.35 eV, or 22% of r²SCAN+rVV10's value."}, {"quantity": "reaction energy with its last product in the gas, from the layer and the gas apart", "eV": {"r²SCAN+rVV10": -0.52, "optB88-vdW": -0.51, "rev-vdW-DF2": -0.3}, "agreement": "The slab's 3 methods with dispersion agree on the sign, and span 0.22 eV, or 42% of r²SCAN+rVV10's value."}], "states": [{"state": "the reaction's top", "energy_eV": -0.57, "lengths_Å": {"H122–N145": 1.35, "Hf143–N115": 2.56, "N115–H122": 1.25, "Hf143–N145": 2.18}, "height_of_its_Hf_above_the_undisturbed_layer's_highest_heavy_atom_Å": 2.6, "bonded_neighbours_Å": {"N115": "H123 1.02, H122 1.25, C116 1.35, Hf143 2.56", "H122": "N115 1.25, N145 1.35, Hf143 2.31", "Hf143": "N172 2.03, N154 2.03, N163 2.04, N145 2.18, N115 2.56, H122 2.31", "N145": "H122 1.35, C146 1.45, C144 1.46, Hf143 2.18"}, "bader_charges_e": {"N115": -1.3, "H122": 0.5, "Hf143": 2.43, "N145": -1.25}, "work_function_eV": 3.38, "dipole_e_Å": 2.26}, {"state": "the products on the surface", "energy_eV": -1.57, "lengths_Å": {"H122–N145": 1.04, "Hf143–N115": 2.23, "N115–H122": 2.85, "Hf143–N145": 2.39}, "height_of_its_Hf_above_the_undisturbed_layer's_highest_heavy_atom_Å": 2.2, "bonded_neighbours_Å": {"N115": "H123 1.02, C116 1.31, Hf143 2.23", "H122": "N145 1.04", "Hf143": "N172 2.03, N154 2.03, N163 2.06, N115 2.23, N145 2.39", "N145": "H122 1.04, C146 1.48, C144 1.48, Hf143 2.39"}, "bader_charges_e": {"N115": -1.33, "H122": 0.38, "Hf143": 2.45, "N145": -1.12}, "work_function_eV": 3.36, "dipole_e_Å": 2.28}, {"state": "the surface without what leaves", "energy_eV": -0.52, "lengths_Å": {"Hf143–N115": 2.13}, "height_of_its_Hf_above_the_undisturbed_layer's_highest_heavy_atom_Å": 1.9, "bonded_neighbours_Å": {"N115": "H123 1.02, C116 1.34, Hf143 2.13", "Hf143": "N154 1.99, N163 2.01, N172 2.02, N115 2.13, C155 2.75"}, "bader_charges_e": {"N115": -1.35, "Hf143": 2.4}, "work_function_eV": 3.19, "dipole_e_Å": 2.44}]}]}, "on_the_layer_with_one_molecule_missing": {"the_layer_alone": {"room_above_the_roomiest_site_Å": 5.9, "work_function_eV": 4.1, "dipole_e_Å": 1.59}, "binding": {"value": {"quantity": "adsorption energy of the whole precursor, which is negative where it binds", "eV": {"r²SCAN+rVV10": -2.73, "optB88-vdW": -2.17, "rev-vdW-DF2": -1.95}, "agreement": "The slab's 3 methods with dispersion agree on the sign, and span 0.78 eV, or 29% of r²SCAN+rVV10's value."}, "held_by": "bonding of its Hf to the face's Pt and bonding of its N to the face's Pt", "shortest_distances_Å": {"its N to the face's Pt": 2.1, "its Hf to the face's Pt": 2.74}, "height_of_its_Hf_above_the_undisturbed_layer's_highest_heavy_atom_Å": -0.4, "bader_charge_of_the_bound_molecule_e": 0.45}, "reactions": [{"sort": "scission of one of its C–H bonds", "equation": "Hf(NMe₂)₄ → C₈H₂₃HfN₄* + H*, by C–H scission", "outcome": "DFT converged a saddle, which in the learned potential leads from the whole precursor to the products. On the way in between the inhibitors, the potential found no hump that lay above both its own top of the reaction and a level 1.1 eV under the gas.", "values": [{"quantity": "energy of the saddle, from the layer and the gas apart", "eV": {"r²SCAN+rVV10": -1.73, "optB88-vdW": -1.22, "rev-vdW-DF2": -1.01}, "agreement": "The slab's 3 methods with dispersion agree on the sign, and span 0.72 eV, or 42% of r²SCAN+rVV10's value."}, {"quantity": "barrier, from the bound precursor to the saddle", "eV": {"r²SCAN+rVV10": 1.0, "optB88-vdW": 0.95, "rev-vdW-DF2": 0.94}, "agreement": "The slab's 3 methods with dispersion span 0.06 eV, or 6% of r²SCAN+rVV10's value."}, {"quantity": "that top less the same reaction's on the clean face, each from its own reactants apart, in its own cell and at its own best site, which needn't be the same one", "eV": {"r²SCAN+rVV10": 1.8, "optB88-vdW": 1.69, "rev-vdW-DF2": 1.76}, "agreement": "The slab's 3 methods with dispersion agree on the sign, and span 0.11 eV, or 6% of r²SCAN+rVV10's value."}, {"quantity": "reaction energy with all the products on the surface, from the layer and the gas apart", "eV": {"r²SCAN+rVV10": -2.27, "optB88-vdW": -1.8, "rev-vdW-DF2": -1.54}, "agreement": "The slab's 3 methods with dispersion agree on the sign, and span 0.73 eV, or 32% of r²SCAN+rVV10's value."}], "states": [{"state": "the reaction's top", "energy_eV": -1.73, "lengths_Å": {"C150–H155": 1.65, "H155–Pt93": 1.64, "C150–Pt97": 3.08}, "height_of_its_Hf_above_the_undisturbed_layer's_highest_heavy_atom_Å": -0.4, "bonded_neighbours_Å": {"Pt93": "H155 1.64, 9 Pt at 2.69 to 2.92", "Pt97": "9 Pt at 2.71 to 2.87, Hf129 3.26", "C150": "H154 1.08, H156 1.09, N149 1.33", "H155": "Pt93 1.64"}, "bader_charges_e": {"Pt93": -0.05, "Pt97": 0.01, "C150": 0.58, "H155": -0.02}, "work_function_eV": 3.49, "dipole_e_Å": 2.16}, {"state": "the products on the surface", "energy_eV": -2.27, "lengths_Å": {"C150–H155": 2.52, "H155–Pt93": 1.55, "C150–Pt97": 3.42}, "height_of_its_Hf_above_the_undisturbed_layer's_highest_heavy_atom_Å": -0.3, "bonded_neighbours_Å": {"Pt93": "H155 1.55, 9 Pt at 2.69 to 2.90", "Pt97": "9 Pt at 2.71 to 2.88, Hf129 3.31", "H155": "Pt93 1.55"}, "bader_charges_e": {"Pt93": -0.02, "Pt97": -0.13, "C150": 0.76, "H155": -0.07}, "work_function_eV": 3.48, "dipole_e_Å": 2.17}]}], "not_searched": ["No further reaction was searched, since in the learned potential the precursor reacts freely with the face itself."], "rates": {"celsius": [150, 250, 350], "gas_pressure_Pa": 10, "log10_collisions_with_a_site_per_second": [4.1, 4.1, 4.0], "the_whole_molecule": {"vibrations": "estimated", "entropy_of_adsorption_J_per_mol_K_at_250_C_and_1_bar": -332, "desorption": {"log10_prefactor_per_second_at_250_C": 25.2, "arrhenius_activation_energy_eV_at_250_C": {"r²SCAN+rVV10": 2.64, "rev-vdW-DF2": 1.86, "optB88-vdW": 2.08}, "log10_rate_constant_per_second": {"r²SCAN+rVV10": [-6.3, -0.3, 3.8], "rev-vdW-DF2": [3.0, 7.3, 10.1], "optB88-vdW": [0.4, 5.2, 8.4], "spread": [9.3, 7.6, 6.3]}}, "log10_share_of_sites_taken_if_it_did_not_react": {"r²SCAN+rVV10": [0.0, 0.0, -0.2], "rev-vdW-DF2": [0.0, -3.2, -6.1], "optB88-vdW": [0.0, -1.1, -4.3], "spread": [0.0, 3.2, 5.9]}}, "reactions": [{"equation": "Hf(NMe₂)₄ → C₈H₂₃HfN₄* + H*, by C–H scission", "vibrations": "estimated", "over_its_transition_state_from_the_bound_molecule": {"log10_prefactor_per_second_at_250_C": 14.0, "arrhenius_activation_energy_eV_at_250_C": {"r²SCAN+rVV10": 0.95, "rev-vdW-DF2": 0.88, "optB88-vdW": 0.89}, "log10_rate_constant_per_second": {"r²SCAN+rVV10": [2.7, 4.9, 6.3], "rev-vdW-DF2": [3.5, 5.5, 6.8], "optB88-vdW": [3.4, 5.4, 6.8], "spread": [0.8, 0.6, 0.5]}}, "log10_reverse_rate_constant_per_second": {"r²SCAN+rVV10": [4.9, 6.2, 7.2], "rev-vdW-DF2": [5.0, 6.3, 7.2], "optB88-vdW": [4.5, 5.9, 6.9], "spread": [0.5, 0.4, 0.3]}, "log10_chance_that_a_colliding_molecule_reacts_before_it_leaves": {"r²SCAN+rVV10": [0.0, 0.0, 0.0], "rev-vdW-DF2": [-0.1, -1.8, -3.3], "optB88-vdW": [0.0, -0.2, -1.6], "spread": [0.1, 1.8, 3.3]}, "log10_rate_per_site_per_second": {"r²SCAN+rVV10": [2.7, 4.0, 4.0], "rev-vdW-DF2": [3.4, 2.3, 0.8], "optB88-vdW": [3.3, 3.9, 2.5], "spread": [0.7, 1.7, 3.2]}}]}}, "run_times": ["annealing of the layer with the learned potential PET-MAD and D3(BJ), 2 runs (128 to 142 atoms): 347 to 363 s each on 16 vCPUs (Intel Xeon).", "search for the precursor's poses on the layer with the learned potential PET-MAD and D3(BJ), 2 runs (165 to 179 atoms): 783 to 856 s each on 16 vCPUs (Intel Xeon).", "search for the precursor's reaction in the layer with the learned potential PET-MAD and D3(BJ), 4 runs (165 to 179 atoms): 2,365 to 4,236 s each on 16 vCPUs (AMD EPYC, Intel Xeon).", "r²SCAN+rVV10 relaxation of a molecule in the DFT code, with the learned potential PET-MAD choosing the steps (37 atoms): 141 s on 16 vCPUs (AMD EPYC).", "r²SCAN+rVV10 single point of a molecule in the DFT code, with a search for lower electronic states (37 atoms): 52 s on 16 vCPUs (AMD EPYC).", "r²SCAN+rVV10 relaxation, with the learned potential PET-MAD choosing the steps, 16 runs (128 to 179 atoms): 98 to 1,579 s each on 16 vCPUs (AMD EPYC, Intel Xeon).", "anneals by molecular dynamics, and relaxations with a learned potential, and not DFT, 10 runs (165 to 179 atoms): 52 to 223 s each on one shared H100.", "r²SCAN+rVV10 single point, with a search for lower electronic states, 13 runs (128 to 179 atoms): 1,903 to 6,993 s each on 16 vCPUs (AMD EPYC, Intel Xeon).", "r²SCAN+rVV10 search for a saddle in the DFT code, with the learned potential PET-MAD choosing the steps, 8 runs (165 to 179 atoms): 451 to 1,259 s each on 16 vCPUs (AMD EPYC, Intel Xeon).", "r²SCAN+rVV10 relaxation of a molecule in the DFT code, with the learned potential PET-MAD choosing the steps (10 atoms): 38 s on 8 vCPUs (AMD EPYC).", "r²SCAN+rVV10 single point of a molecule in the DFT code, with a search for lower electronic states (10 atoms): 46 s on 8 vCPUs (Intel Xeon).", "rev-vdW-DF2 single point, with a search for lower electronic states, 13 runs (128 to 179 atoms): 1,036 to 4,790 s each on 16 vCPUs (AMD EPYC, Intel Xeon).", "optB88-vdW single point, with a search for lower electronic states, 13 runs (128 to 179 atoms): 1,004 to 3,576 s each on 16 vCPUs (AMD EPYC, Intel Xeon).", "rev-vdW-DF2 single point of a molecule in the DFT code, with a search for lower electronic states (37 atoms): 38 s on 16 vCPUs (AMD EPYC).", "optB88-vdW single point of a molecule in the DFT code, with a search for lower electronic states (37 atoms): 36 s on 16 vCPUs (AMD EPYC).", "rev-vdW-DF2 single point of a molecule in the DFT code, with a search for lower electronic states (10 atoms): 28 s on 8 vCPUs (Intel Xeon).", "optB88-vdW single point of a molecule in the DFT code, with a search for lower electronic states (10 atoms): 27 s on 8 vCPUs (Intel Xeon).", "a run of the DFT code that needed more memory (165 atoms): 2,253 s on 16 vCPUs (Intel Xeon).", "r²SCAN+rVV10 single point, with a search for lower electronic states (165 atoms): 1,842 s on 32 vCPUs (Intel Xeon)."]}